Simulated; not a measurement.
{"formula": "Mg2CdZnO4", "space_group": "I-42m", "property": "Bader charges", "method": {"name": "r²SCAN, with Bader's analysis of the density", "program": "our DFT code", "known_error": "In our tests on over 100 crystals, our DFT code's and VASP's mean charges of an element differed by 0.01 e in the median, and by about 0.3 e at most, in perchlorates, where our DFT code's match a calculation with all the electrons."}, "notes": ["A Bader charge is not an oxidation state: in a salt it's usually smaller, and in an alloy it also counts how the atoms share the space.", "Our own script averages the atoms' charges, and gives any maximum of the density on a bond between two like atoms of a non-metal or metalloid to those atoms.", "The remaining notes are on the crystal's structure and ground state.", "The gap of an oxide of Zn, Cd, In or tetravalent Sn in r²SCAN is often half the real one."], "values": {"mean_charges_e": {"Mg": 1.73, "Cd": 1.16, "Zn": 1.25, "O": -1.47}, "mean_basin_volumes_Å3": {"Mg": 5.1, "Cd": 17.0, "Zn": 10.9, "O": 16.0}}, "structure": {"cell": {"a": 4.707, "c": 9.241}, "sites": [["Mg", "4d", 0, 0.5, 0.25], ["Cd", "2a", 0, 0, 0], ["Zn", "2b", 0, 0, 0.5], ["O", "8i", 0.2304, 0.2304, 0.3649]], "relaxed_in": "r²SCAN", "starting_structure": "a calculated one from the Alexandria database"}, "ground_state": {"method": "r²SCAN", "program": "our DFT code", "energy_above_hull_meV_per_atom": 99, "magnetic_order": "none"}, "run_times": {"this_property": ["Our DFT code, r²SCAN single point with Bader charges (8 atoms, 400 k-points): 10 s on 4 vCPUs (AMD EPYC)."]}}